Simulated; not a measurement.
{"formula": "MgTi2Pd8", "space_group": "C2/m", "property": "Bader charges", "method": {"name": "r²SCAN, with Bader's analysis of the density", "program": "our DFT code", "known_error": "In our tests on over 100 crystals, our DFT code's and VASP's mean charges of an element differed by 0.01 e in the median, and by about 0.3 e at most, in perchlorates, where our DFT code's match a calculation with all the electrons."}, "notes": ["Sites are numbered by element in the order of the structure's list, and are given only where an element's atoms differ by 0.05 e or more.", "A Bader charge is not an oxidation state: in a salt it's usually smaller, and in an alloy it also counts how the atoms share the space.", "Our own script averages the atoms' charges, and gives any maximum of the density on a bond between two like atoms of a non-metal or metalloid to those atoms.", "Electrons between the atoms, as in an electride, count as an atom's unless the density has a maximum there."], "values": {"mean_charges_e": {"Mg": 1.61, "Ti": 1.56, "Pd": -0.59}, "charges_of_unlike_sites_e": {"Pd1": -0.6, "Pd2": -0.59, "Pd3": -0.68, "Pd4": -0.49}, "mean_basin_volumes_Å3": {"Mg": 5.6, "Ti": 9.4, "Pd": 17.8}}, "structure": {"cell": {"a": 13.938, "b": 3.948, "c": 6.342, "beta": 106.93}, "sites": [["Mg", "2a", 0, 0, 0], ["Ti", "4i", 0.2792, 0, 0.3337], ["Pd", "4i", 0.1015, 0, 0.4633], ["Pd", "4i", 0.1794, 0, 0.9165], ["Pd", "4i", 0.3522, 0, 0.7936], ["Pd", "4i", 0.4566, 0, 0.2759]], "relaxed_in": "r²SCAN", "starting_structure": "a calculated one from the Alexandria database"}, "ground_state": {"method": "r²SCAN", "program": "our DFT code", "energy_above_hull_meV_per_atom": 80, "magnetic_order": "none"}, "run_times": {"this_property": ["Our DFT code, r²SCAN single point with Bader charges (11 atoms, 600 k-points): 21 s on 16 vCPUs (Intel Xeon)."]}}